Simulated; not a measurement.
{"formula": "Cs2AgCdCl5", "space_group": "Cmc2_1", "property": "band gap", "method": {"name": "HSE06, without phonons or spin–orbit coupling, but for the values that name the coupling", "program": "dft", "known_error": "In our tests on 80 compounds of Cu or Ag, HSE06 missed the measured gap by 0.35 eV on average, and was usually too narrow."}, "notes": ["Coordinates of k are in the reciprocal axes of the conventional cell."], "structure": {"cell": {"a": 4.166, "b": 19.538, "c": 13.625}, "sites": [["Cs", "4a", 0, 0.1136, 0], ["Cs", "4a", 0, 0.1359, 0.3847], ["Ag", "4a", 0, 0.4492, 0.2452], ["Cd", "4a", 0, 0.2076, 0.6755], ["Cl", "4a", 0, 0.0747, 0.6406], ["Cl", "4a", 0, 0.2854, 0.0503], ["Cl", "4a", 0, 0.3093, 0.3063], ["Cl", "4a", 0, 0.337, 0.69], ["Cl", "4a", 0, 0.5038, 0.407]], "relaxed_in": "r²SCAN+rVV10", "starting_structure": "a calculated one from the Alexandria database"}, "values": {"band_gap_eV": 3.89, "gap_type": "direct", "valence_top_at": "Γ", "conduction_bottom_at": "Γ", "least_direct_gap_eV": 3.89, "band_gap_with_spin_orbit_eV": 3.83}, "ground_state": {"method": "r²SCAN+rVV10", "program": "dft", "energy_above_hull_meV_per_atom": 48, "band_gap_eV": 2.87, "magnetic_order": "none"}, "notes_on_the_results": {"notes": ["The valence bands are as high at the zone-boundary point k = (0, 1, 0), to within 0.01 eV.", "The gap with spin–orbit coupling is HSE06's, less the 0.06 eV that the coupling takes from the gap in r²SCAN on this structure."]}, "run_times": {"this_property": ["HSE06 single point with band energies (18 atoms, 20 k-points, bands at 3 k-points): 81 s on 32 vCPUs (Intel Xeon).", "r²SCAN single point, 2 runs (18 atoms): 21 s (20 k-points) and 72 s (80 k-points) on 4 vCPUs (Intel Xeon).", "r²SCAN single point with band energies (18 atoms, 20 k-points, bands at 54 k-points): 27 s on 16 vCPUs (Intel Xeon).", "r²SCAN single point with band energies (18 atoms, 20 k-points, bands at 11 k-points): 33 s on 4 vCPUs (Intel Xeon).", "r²SCAN+SOC single point with band energies (18 atoms, 20 k-points, with a search for the band edges over many further k-points): 2.9 min on 16 vCPUs (Intel Xeon).", "Together these used 1.8 vCPU-hours.", "Of these, the runs added for a study of the band edges with spin–orbit coupling (methods run: r²SCAN, r²SCAN+SOC) used 62 vCPU-minutes.", "A calculation may also rest on runs that weren't added for it."]}}